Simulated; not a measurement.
{"formula": "Sr2TbRuO6", "space_group": "P2_1/c", "property": "phonon spectrum", "method": {"name": "harmonic phonons by finite displacements in r²SCAN", "program": "Our DFT code for the forces and phonopy 4.13 for the interpolation, with our own scripts for the force constants and sums", "known_error": "In our tests of r²SCAN on magnetic insulators, mostly with a U, the highest optical frequency at Γ, without any longitudinal shift, was typically 1% from the measured one and at worst 35% (17 crystals), and the entropy, which lacks the spins' part, up to 22% too low (4)."}, "notes": ["The force constants are from frozen waves at 8 distinct wavevectors, on a superlattice that is at least 11 Å across.", "The LO–TO splitting is from Born charges and ε∞ found by perturbation theory in our DFT code with PBEsol+U, on the crystal as relaxed in PBEsol+U, with a U of 3.5 eV on Ru, so the longitudinal modes and the highest frequency are less sure than the rest.", "The sums over the modes are given whether or not the crystal survives to each temperature, and leave out anharmonicity, thermal expansion and the spins' part.", "The sums also lack the part of the 4f electrons that are held in the core.", "An instability between the calculated wavevectors could be missed, as could a weak one to a uniform strain.", "The Debye temperature is that of a Debye spectrum with the same mean frequency, and can lie far from the usual one, which rests on the sound waves.", "The dispersion's lines are in the reciprocal axes of the conventional cell, and run from Γ up to the wave that doubles the primitive cell. A point with * is interpolated, which is least sure for the lowest branches, and can make a real mode imaginary. At ζ = 0 the longitudinal modes have their shift for that direction.", "Wavevectors q are in the reciprocal axes of the conventional cell.", "Our tests of these vibrations against measurement had no crystal with a partly filled 4f shell in the core.", "The remaining notes are on the crystal's structure and ground state.", "Tb is calculated as trivalent, with its 4f electrons held in the core, so their moment and levels are left out. Its PAW file is pslibrary's, regenerated with an added f projector that was set by agreement with VASP.", "Tb's filled 4f level can really lie above the anions' bands, and narrow the gap greatly.", "r²SCAN can choose the wrong magnetic order, or give one to a crystal that really has none."], "caution": "The crystal's structure or ground state is in some doubt; see the notes after the results.", "structure": {"cell": {"a": 5.777, "b": 5.828, "c": 9.99, "beta": 124.94}, "sites": [["Sr", "4e", 0.259, 0.0357, 0.7507], ["Tb", "2a", 0, 0, 0], ["Ru", "2d", 0.5, 0, 0.5], ["O", "4e", 0.1931, 0.019, 0.2677], ["O", "4e", 0.2703, 0.698, 0.0386], ["O", "4e", 0.3459, 0.23, 0.0408]], "relaxed_in": "r²SCAN", "starting_structure": "a measured one from the Crystallography Open Database"}, "values": {"has_imaginary_modes": false, "highest_frequency_cm-1": 758, "optical_frequencies_at_gamma_cm-1": [82, 88, 98, 101, 111, 113, 118, 121, 122, 128, 131, 139, 144, 145, 145, 150, 155, 170, 183, 190, 194, 203, 204, 210, 216, 247, 262, 265, 266, 277, 287, 307, 328, 333, 348, 354, 359, 365, 382, 385, 393, 393, 399, 425, 427, 511, 515, 526, 526, 531, 546, 566, 566, 574, 691, 733, 758], "frequencies_at_zone_boundary_cm-1": {"q = (0, 0, 1/2)": [56, 56, 59, 59, 106, 106, 111, 111, 116, 116, 118, 118, 128, 128, 139, 139, 151, 151, 163, 163, 176, 176, 195, 195, 206, 206, 211, 211, 244, 244, 275, 275, 282, 282, 316, 316, 343, 343, 359, 359, 382, 382, 397, 397, 411, 411, 424, 424, 514, 514, 531, 531, 556, 556, 569, 569, 702, 702, 747, 747], "q = (1/2, 0, 0)": [58, 69, 76, 89, 90, 96, 96, 105, 105, 110, 114, 122, 139, 149, 151, 152, 164, 165, 175, 175, 180, 183, 188, 191, 200, 204, 204, 204, 242, 246, 255, 256, 304, 304, 324, 334, 346, 348, 360, 369, 370, 372, 377, 379, 422, 425, 438, 442, 541, 544, 549, 552, 553, 556, 559, 562, 725, 728, 738, 739], "q = (0, 1/2, 1/2)": [66, 66, 83, 83, 90, 90, 98, 98, 103, 103, 124, 124, 145, 145, 168, 168, 170, 170, 178, 178, 180, 180, 186, 186, 199, 199, 202, 202, 240, 240, 271, 271, 301, 301, 324, 324, 354, 354, 368, 368, 374, 374, 383, 383, 414, 414, 428, 428, 548, 548, 553, 553, 555, 555, 559, 559, 725, 725, 739, 739], "q = (1/2, 1/2, 1/2)": [66, 66, 81, 81, 90, 90, 104, 104, 105, 105, 117, 117, 123, 123, 134, 134, 135, 135, 183, 183, 189, 189, 200, 200, 209, 209, 214, 214, 259, 259, 275, 275, 293, 293, 323, 323, 330, 330, 358, 358, 377, 377, 389, 389, 427, 427, 428, 428, 520, 520, 525, 525, 544, 544, 575, 575, 691, 691, 738, 738], "q = (1/2, 0, 1/2)": [73, 73, 78, 78, 93, 93, 97, 97, 109, 109, 121, 121, 130, 130, 148, 148, 161, 161, 175, 175, 181, 181, 182, 182, 205, 205, 209, 209, 243, 243, 274, 274, 287, 287, 331, 331, 355, 355, 356, 356, 363, 363, 381, 381, 428, 428, 438, 438, 529, 529, 544, 544, 551, 551, 569, 569, 718, 718, 738, 738], "q = (1/2, 1/2, 0)": [74, 74, 80, 80, 94, 94, 96, 96, 101, 101, 112, 112, 129, 129, 133, 133, 173, 173, 177, 177, 187, 187, 189, 189, 208, 208, 214, 214, 246, 246, 288, 288, 300, 300, 322, 322, 334, 334, 364, 364, 368, 368, 383, 383, 422, 422, 436, 436, 525, 525, 535, 535, 561, 561, 567, 567, 709, 709, 731, 731], "q = (0, 1/2, 0)": [76, 76, 82, 82, 91, 91, 98, 98, 105, 105, 119, 119, 128, 128, 161, 161, 162, 162, 176, 176, 183, 183, 186, 186, 201, 201, 218, 218, 240, 240, 275, 275, 305, 305, 319, 319, 340, 340, 372, 372, 376, 376, 383, 383, 413, 413, 430, 430, 528, 528, 551, 551, 556, 556, 565, 565, 717, 717, 738, 738]}, "dispersion_cm-1": {"(ζ, 0, 0)": {"ζ = 0": [0, 0, 0, 82, 89, 98, 101, 111, 113, 118, 121, 122, 128, 134, 139, 144, 145, 148, 150, 155, 170, 183, 194, 201, 203, 210, 216, 242, 247, 262, 265, 266, 278, 287, 307, 328, 333, 348, 354, 361, 380, 385, 393, 393, 399, 412, 425, 427, 511, 515, 526, 529, 546, 566, 566, 574, 689, 691, 733, 758], "ζ = 1/4*": [48, 59, 77, 80, 90, 96, 99, 105, 114, 114, 120, 127, 129, 135, 137, 147, 147, 160, 162, 164, 171, 185, 185, 194, 203, 206, 215, 230, 244, 248, 261, 272, 288, 297, 322, 322, 344, 347, 357, 360, 374, 376, 384, 387, 411, 426, 428, 435, 523, 524, 538, 542, 550, 562, 565, 573, 701, 708, 734, 756], "ζ = 1/2": [58, 69, 76, 89, 90, 96, 96, 105, 105, 110, 114, 122, 139, 149, 151, 152, 164, 165, 175, 175, 180, 183, 188, 191, 200, 204, 204, 204, 242, 246, 255, 256, 304, 304, 324, 334, 346, 348, 360, 369, 370, 372, 377, 379, 422, 425, 438, 442, 541, 544, 549, 552, 553, 556, 559, 562, 725, 728, 738, 739]}, "(0, ζ, 0)": {"ζ = 0": [0, 0, 0, 83, 88, 98, 102, 111, 113, 117, 121, 124, 128, 131, 139, 145, 145, 148, 150, 155, 170, 190, 194, 195, 203, 209, 216, 239, 247, 262, 265, 268, 277, 287, 311, 328, 333, 354, 359, 365, 382, 384, 385, 393, 399, 400, 425, 428, 511, 525, 526, 531, 546, 566, 566, 574, 686, 691, 733, 758], "ζ = 1/4*": [44, 51, 76, 85, 91, 94, 101, 102, 113, 116, 120, 123, 127, 131, 131, 140, 156, 157, 165, 171, 172, 190, 191, 199, 201, 203, 213, 234, 242, 250, 268, 282, 283, 298, 313, 324, 332, 353, 363, 368, 374, 383, 388, 394, 398, 405, 429, 430, 523, 530, 532, 541, 543, 566, 566, 573, 697, 704, 730, 757], "ζ = 1/2": [76, 76, 82, 82, 91, 91, 98, 98, 105, 105, 119, 119, 128, 128, 161, 161, 162, 162, 176, 176, 183, 183, 186, 186, 201, 201, 218, 218, 240, 240, 275, 275, 305, 305, 319, 319, 340, 340, 372, 372, 376, 376, 383, 383, 413, 413, 430, 430, 528, 528, 551, 551, 556, 556, 565, 565, 717, 717, 738, 738]}, "(0, 0, ζ)": {"ζ = 0": [0, 0, 0, 82, 88, 98, 101, 111, 113, 119, 121, 122, 128, 139, 139, 144, 145, 145, 150, 155, 170, 183, 190, 203, 203, 210, 216, 242, 247, 262, 265, 266, 277, 288, 307, 328, 333, 348, 354, 365, 380, 385, 393, 393, 399, 402, 425, 427, 512, 515, 526, 531, 546, 566, 566, 574, 684, 691, 733, 758], "ζ = 1/4*": [30, 32, 65, 75, 79, 101, 105, 109, 112, 119, 122, 127, 131, 137, 140, 143, 145, 146, 154, 161, 168, 185, 191, 198, 202, 209, 213, 230, 246, 251, 269, 274, 277, 286, 310, 324, 337, 347, 356, 363, 381, 384, 395, 398, 399, 411, 421, 429, 513, 515, 529, 531, 548, 564, 566, 572, 692, 698, 736, 756], "ζ = 1/2": [56, 56, 59, 59, 106, 106, 111, 111, 116, 116, 118, 118, 128, 128, 139, 139, 151, 151, 163, 163, 176, 176, 195, 195, 206, 206, 211, 211, 244, 244, 275, 275, 282, 282, 316, 316, 343, 343, 359, 359, 382, 382, 397, 397, 411, 411, 424, 424, 514, 514, 531, 531, 556, 556, 569, 569, 702, 702, 747, 747]}}, "density_of_states": {"bin_width_cm-1": 40, "percent_of_modes": [0, 4, 14, 10, 12, 6, 6, 5, 7, 9, 7, 0, 0, 9, 4, 0, 0, 3, 4]}, "mean_frequency_cm-1": 302, "mean_frequency_by_element_cm-1": {"Sr": 126, "Tb": 150, "Ru": 270, "O": 391}, "debye_temperature_of_the_mean_frequency_K": 579, "widest_gap_cm-1": 107, "branch_groups": [{"branches": 48, "range_cm-1": [0, 442], "kinetic_energy_percent": {"O": 51, "Sr": 25, "Tb": 12, "Ru": 11}}, {"branches": 8, "range_cm-1": [511, 577], "kinetic_energy_percent": {"O": 95}}, {"branches": 4, "range_cm-1": [684, 758], "kinetic_energy_percent": {"O": 96}}], "zero_point_energy_meV_per_atom": 56.1, "vibrational_free_energy_meV_per_atom": {"50 K": 56, "100 K": 54, "200 K": 42, "298 K": 22, "600 K": -78, "1000 K": -267}, "vibrational_entropy_J_per_K_mol_atoms": {"50 K": 1.8, "100 K": 6.6, "200 K": 16.0, "298 K": 23.4, "600 K": 39.0, "1000 K": 51.3}, "isochoric_heat_capacity_J_per_K_mol_atoms": {"50 K": 4.1, "100 K": 10.0, "200 K": 17.0, "298 K": 20.3, "600 K": 23.6, "1000 K": 24.4}, "isochoric_specific_heat_at_298_K_J_per_g_K": 0.383, "mean_on_site_force_constant_N_per_m": {"Sr": 98, "Tb": 261, "Ru": 555, "O": 173}, "rms_displacement_along_one_axis_at_298_K_Å": {"Sr": 0.088, "Tb": 0.063, "Ru": 0.054, "O": 0.09}, "rms_displacement_along_one_axis_at_0_K_Å": {"Sr": 0.042, "Tb": 0.03, "Ru": 0.029, "O": 0.059}, "rms_displacement_by_axis_at_298_K_Å": {"Sr": {"a": 0.087, "b": 0.089, "c": 0.088}, "Tb": {"a": 0.063, "b": 0.062, "c": 0.064}, "Ru": {"a": 0.053, "b": 0.054, "c": 0.054}, "O": {"a": 0.088, "b": 0.091, "c": 0.09}}}, "ground_state": {"method": "r²SCAN", "program": "our DFT code", "energy_above_hull_meV_per_atom": 0, "magnetic_order_without_4f_moments": "antiferromagnetic"}, "notes_on_the_results": {"notes": ["The optical frequencies at Γ are without the shift of the longitudinal modes, which takes none above the highest.", "The zone's boundary is listed only where a wave doubles the cell. The softest mode there has 36% of its kinetic energy on Sr, 35% on Tb, 16% on O and 14% on Ru, and moves the atoms mostly along a.", "The forces are those of its calculated antiferromagnetic order at 0 K.", "The remaining notes are on the crystal's structure and ground state.", "Without a U, the gap in r²SCAN of a compound with moments on an open d shell can be several times too narrow.", "The ground state leaves out spin–orbit coupling, which is strong on Ru, and can change or remove the moments, and with them the order and any gap."]}, "run_times": {"this_property": ["Our DFT code, r²SCAN single point, 145 runs (spin-polarised): from 22 s (20 atoms, 96 k-points) to 90 s (40 atoms, 48 k-points) on 16 vCPUs, summing to 2.2 h.", "Our DFT code, PBEsol+U single point (20 atoms, 36 k-points, spin-polarised): 30 s on 4 vCPUs (AMD EPYC).", "Our DFT code, PBEsol+U single point (20 atoms, 150 k-points, spin-polarised): 32 s on 16 vCPUs (AMD EPYC).", "Our DFT code, PBEsol+U relaxation (20 atoms, 36 k-points, spin-polarised, 6 steps): 48 s on 16 vCPUs (AMD EPYC).", "Our DFT code, PBEsol+U single point with band energies, 2 runs (20 atoms, 150 k-points, spin-polarised): 33 s (bands at 29 k-points) and 46 s (bands at 147 k-points) on 16 vCPUs (AMD EPYC).", "Our DFT code, PBEsol+U DFPT permittivity and Born charges with their ground state (20 atoms, 90 k-points, 360-point k-mesh for the field's response in a reduced basis, spin-polarised): 5.7 min on 32 vCPUs (AMD EPYC).", "phonopy, phonon spectrum and thermal properties from given force constants (20 atoms): 5 s on 4 vCPUs (AMD EPYC).", "phonopy, phonon density of states from given force constants (20 atoms): 3 s on 4 vCPUs (AMD EPYC).", "phonopy, phonon dispersion from given force constants (20 atoms): 2 s on 4 vCPUs (AMD EPYC).", "Together these used 40 vCPU-hours."]}}